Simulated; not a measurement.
{"formula": "Y2CuAg", "space_group": "Amm2", "property": "Bader charges", "method": {"name": "r²SCAN, with Bader's analysis of the density", "program": "our DFT code", "known_error": "In our tests on over 100 crystals, our DFT code's and VASP's mean charges of an element differed by 0.01 e in the median, and by about 0.3 e at most, in perchlorates, where our DFT code's match a calculation with all the electrons."}, "notes": ["A Bader charge is not an oxidation state: in a salt it's usually smaller, and in an alloy it also counts how the atoms share the space.", "Our own script averages the atoms' charges, and gives any maximum of the density on a bond between two like atoms of a non-metal or metalloid to those atoms.", "Electrons between the atoms, as in an electride, count as an atom's unless the density has a maximum there."], "values": {"mean_charges_e": {"Y": 1.55, "Cu": -1.45, "Ag": -1.64}, "mean_basin_volumes_Å3": {"Y": 17.9, "Cu": 26.8, "Ag": 30.1}}, "structure": {"cell": {"a": 4.637, "b": 3.761, "c": 10.64}, "sites": [["Y", "2a", 0, 0, 0], ["Y", "2b", 0.5, 0, 0.28], ["Cu", "2a", 0, 0, 0.7165], ["Ag", "2b", 0.5, 0, 0.5647]], "relaxed_in": "r²SCAN", "starting_structure": "a calculated one from the Alexandria database"}, "ground_state": {"method": "r²SCAN", "program": "our DFT code", "energy_above_hull_meV_per_atom": 40, "magnetic_order": "none"}, "notes_on_the_results": {"notes": ["The remaining notes are on the crystal's structure and ground state.", "Another structure of this formula, one built by analogy with a form of Tb₂CuAg, in space group P4/mmm, lies 28 meV per atom below the crystal."]}, "run_times": {"this_property": ["Our DFT code, r²SCAN single point with Bader charges (4 atoms, 2,240 k-points): 56 s on 4 vCPUs (Intel Xeon)."]}}